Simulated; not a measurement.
{"formula": "K2VI5", "space_group": "C2", "property": "refractive index and optical absorption", "method": {"name": "r²SCAN+U+rVV10 by independent particles, moved to HSE06's gap, without excitons, local fields, phonons or spin–orbit coupling", "program": "dft", "known_error": "We have no test on magnets, and in our tests on 54 other crystals with direct gaps over 1.2 eV, it missed the refractive index measured below the gap by 3% on average."}, "notes": ["In a magnet one shift for all transitions is crude, and those within an ion's own shell, which colour many such crystals, are missing. If p, d or f levels of I form a band edge, spin–orbit coupling mixes them, which can brighten a weak or forbidden transition, though not one that parity forbids, and can shrink the spread between polarisations.", "Spin–orbit coupling, which is left out, narrows the band gap by an estimated 0.18 eV, and may move the onsets by as much.", "HSE06 can hold up moments and open a false gap in a compound that is really a metal, as many with one d electron or a mixed valence are.", "The onsets share the error of HSE06's gap. In our tests on 44 magnetic insulators of 3d metals, HSE06 missed the measured gap, mostly an edge of absorption, by 0.7 eV on average, and was usually too wide.", "The remaining notes are on the crystal's structure and ground state.", "In our tests on five chlorides and bromides, the gap in r²SCAN with a U was up to 1.5 eV too narrow.", "With spin–orbit coupling a gap in r²SCAN+U+rVV10 is usually too narrow, so it needn't be nearer the real one than the gap without.", "r²SCAN+U+rVV10 can choose the wrong magnetic order, or give one to a crystal that really has none."], "structure": {"cell": {"a": 14.401, "b": 7.143, "c": 8.489, "beta": 123.96}, "sites": [["K", "4c", 0.223, 0, 0.7562], ["V", "2a", 0, 1.0068, 0], ["I", "2a", 0, 0.6399, 0], ["I", "4c", 0.0258, 0.1811, 0.2972], ["I", "4c", 0.2362, 0.0085, 0.1845]], "relaxed_in": "r²SCAN+U+rVV10 (U = 1 eV on V)", "starting_structure": "a calculated one from the Alexandria database"}, "values": {"refractive_index_at_long_wavelengths": 1.9, "electronic_permittivity": 3.61, "refractive_index_at_589_nm": 2.06, "refractive_index_at_589_nm_by_polarisation": {"perpendicular to the bc plane": 2.0, "along b": 2.08, "along c": 2.1}, "birefringence_at_long_wavelengths": 0.052, "birefringence_at_589_nm": 0.099, "abbe_number": null, "onset_of_direct_absorption_at_1_per_μm_eV": 2.36, "onset_above_band_gap_eV": 0.07, "onset_of_direct_absorption_at_10_per_μm_eV": 2.69, "direct_absorption_at_589_nm_per_μm": 0, "efficiency_of_an_ideal_solar_cell_0.5_μm_thick_by_direct_absorption_percent": 15.0}, "ground_state": {"method": "r²SCAN+U+rVV10", "program": "dft", "energy_above_hull_meV_per_atom": 91, "magnetic_order": "antiferromagnetic"}, "notes_on_the_results": {"notes": ["Every transition is moved up by 0.83 eV, which makes the least direct gap 2.30 eV, as in HSE06. That is also its band gap, to within 0.02 eV.", "The transition across r²SCAN+U+rVV10's least direct gap is forbidden or nearly so: its Kane energy 2|p|²/m is under 0.01 eV. No transition at that point up to 3.0 eV higher has a mean Kane energy of 1 eV.", "Some polarisation reaches 1 per μm at 2.34 eV, and at 2.46 eV all of them do, a spread of 0.13 eV. The first polarisation lies along c and the last along b, 90° apart.", "Up to 9 eV, the mean ε₂, smoothed by 0.1 eV, has peaks of 1.7 at 2.8 eV and 2.2 at 4.8 eV.", "The mean index rises by 0.1727 from 656 to 486 nm, for an Abbe number of 6.2, which doesn't count, since the crystal absorbs at or near those wavelengths.", "Sunlight (AM1.5G) offers 9.1 mA/cm² above the band gap of 2.29 eV, of which a film 500 nm thick on a mirror, with no reflection at its front, absorbs 8.2. With only the radiative loss of a perfect absorber with that gap, a film's efficiency would be 15.0%.", "The remaining notes are on the crystal's structure and ground state.", "The spins lie 7.1 Å or more apart and hardly couple, so they would be paramagnetic at all but the lowest temperatures."]}, "run_times": {"this_property": ["HSE06 single point with band energies (16 atoms, 15 k-points, bands at 5 k-points, spin-polarised): 1.8 min on 32 vCPUs (Intel Xeon).", "r²SCAN+U+rVV10 single point with independent-particle optics (16 atoms, 64 k-points, 245 bands, k·p interpolation between the k-points, spin-polarised): 4.5 min on 16 vCPUs (Intel Xeon).", "r²SCAN+U+rVV10 single point with independent-particle optics (16 atoms, 64 k-points, 1 k-point for the optics, 40 empty bands, spin-polarised): 63 s on 16 vCPUs (AMD EPYC).", "Together these used 2.4 vCPU-hours."]}}